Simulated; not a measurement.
{"formula": "NiMnO2F2", "space_group": "P2/c", "property": "quasiparticle band gap", "method": {"name": "G₀W₀ from r²SCAN, without phonons or spin–orbit coupling, but for the values that name the coupling", "program": "VASP 6.6.1", "known_error": "In our tests on 16 magnetic insulators of 3d metals, G₀W₀ from r²SCAN missed the measured gap, mostly an optical one, by 0.35 eV on average and by 1.1 at worst, and was usually too narrow."}, "notes": ["Whether the gap is direct is judged in the zone of the magnetic cell, which is twice as large as the crystal's primitive cell and folds its bands.", "In our tests from r²SCAN on three crystals with straight Ni–O–Ni or Ni–F–Ni links, finding the basis's effect with parallel spins left the gap 0.2 to 0.35 eV too narrow.", "Excitations within a partly filled d shell can absorb light far below this gap.", "VASP gives the quasiparticle levels, in the ground state's magnetic order, and our own scripts extrapolate them in k-points and basis and interpolate them between k-points.", "The remaining notes are on the crystal's structure and ground state.", "r²SCAN+U can choose the wrong magnetic order, or give one to a crystal that really has none."], "caution": "Some of these results are doubtful; see the notes after them.", "structure": {"cell": {"a": 4.48, "b": 5.483, "c": 4.939, "beta": 89.86}, "sites": [["Ni", "2e", 0, 0.1668, 0.25], ["Mn", "2f", 0.5, 0.6163, 0.25], ["O", "4g", 0.2779, 0.3928, 0.4291], ["F", "4g", 0.2432, 0.1228, 0.9018]], "relaxed_in": "r²SCAN+U (U = 2.4 eV on Ni and 1.7 eV on Mn)", "starting_structure": "a calculated one, made by putting other elements into a structure from the Materials Project or the Crystallography Open Database and relaxing it with the learned potential PET-OMat"}, "values": {"band_gap_eV": 2.97, "gap_type": "indirect, but nearly direct", "least_direct_gap_eV": 3.11, "numerical_error_eV": 0.21, "band_gap_with_spin_orbit_eV": 2.97, "band_gap_in_r²SCAN_eV": 1.86, "quasiparticle_weight_at_valence_top": 0.67, "quasiparticle_weight_at_conduction_bottom": 0.68}, "ground_state": {"method": "r²SCAN+U", "program": "our DFT code", "energy_above_hull_meV_per_atom": 42, "band_gap_eV": 2.26, "magnetic_order": "antiferromagnetic"}, "notes_on_the_results": {"notes": ["The d orbitals of Mn and Ni are filled as in the ground state, but neither r²SCAN nor G₀W₀ has a U.", "In r²SCAN+U the valence-band top lies elsewhere.", "By their charge within the atoms' spheres, at the nearest k-points that were calculated, the states at the top are 47% Ni d, 24% O p and 16% Mn d, and those at the bottom 68% Mn d. In these runs r²SCAN's own gap is 1.86 eV. The electrons' permittivity ε∞, in the RPA on r²SCAN's orbitals, is 4.9 on the finest mesh. The quasiparticles' weights Z are 0.67 at the top and 0.68 at the bottom.", "Convergence: meshes of 8 and 12 k-points, with the screening and the empty bands cut off at 100 eV, put the two edge states 3.35 eV apart. Extrapolating the mesh changes that by −0.02 eV, and extrapolating the basis by −0.36 eV. These steps are numerical, and only their sum is G₀W₀'s gap. The basis's effect was found on a coarse mesh, in the chemical cell with parallel spins, with cutoffs of up to 400 eV, and carried to these states by a fit on their orbitals. The gap's numerical error is about ±0.21 eV, mostly from the basis.", "With spin–orbit coupling and the spins along c, the gap is 2.97 eV. The shifts are those of like states in PBEsol+U, at the edges' k-points and others near them in energy. They are found in a fixed potential, so any reordering of the d orbitals is left out. Self-consistent r²SCAN+U was tried first, but didn't finish, or didn't reach this state or find its like levels."]}, "run_times": {"this_property": ["Our DFT code, r²SCAN+U single point with band energies (24 atoms, 168 k-points, bands at 5 k-points, spin-polarised): 25 s on 16 vCPUs (Intel Xeon)."]}}